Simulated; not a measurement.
{"formula": "BaLa2WO7", "space_group": "P2_1/c", "property": "infrared spectrum", "method": {"name": "r²SCAN, from the harmonic vibrations at Γ and the Born charges", "program": "dft", "known_error": "In our tests of r²SCAN on 200 measured infrared and Raman lines of 41 crystals, half of the frequencies were within 1.6% and nine in ten within 7%, soft ones worst, but no intensity was compared with a measurement."}, "notes": ["By symmetry, the optical modes are 33Ag + 33Bg, seen in Raman spectra alone; and 32Au + 31Bu, seen in infrared spectra alone.", "Only a few kinds of bond are examined in naming a mode's motion, so it may also stretch others.", "The lines are at their harmonic, transverse frequencies. Stability away from Γ wasn't calculated. Intensities are areas, averaged over directions and for a mole of the formula as it's written. A relative one has the largest as 100, and is null where symmetry forbids the line. Brackets give the direction of the field that is absorbed. Only the main shares of the kinetic energy are given.", "The values leave out spin–orbit coupling.", "The remaining notes are on the crystal's structure and ground state.", "In a wide-gap oxide of Ti, V, Nb, Ta, Mo or W, the gap in r²SCAN is typically 0 to 15% below the measured edge of absorption, by our tests."], "structure": {"cell": {"a": 8.906, "b": 5.84, "c": 12.882, "beta": 105.07}, "sites": [["Ba", "4e", 0.0177, 0.0173, 0.3654], ["La", "4e", 0.3042, 0.5127, 0.4162], ["La", "4e", 0.4332, 0.0176, 0.6319], ["W", "4e", 0.2182, 0.0264, 0.1616], ["O", "4e", 0.0045, 0.0262, 0.1572], ["O", "4e", 0.1932, 0.2383, 0.0418], ["O", "4e", 0.2051, 0.7306, 0.5692], ["O", "4e", 0.2423, 0.1891, 0.7479], ["O", "4e", 0.2649, 0.6458, 0.7927], ["O", "4e", 0.4425, 0.047, 0.1784], ["O", "4e", 0.4948, 0.2381, 0.4901]], "relaxed_in": "r²SCAN", "starting_structure": "a calculated one from the Materials Project"}, "values": {"infrared_active_lines": 63, "strongest_line_cm-1": 310, "its_intensity_km_per_mol": 1792, "total_intensity_km_per_mol": 12242, "highest_polar_longitudinal_frequency_cm-1": 791, "lines": [{"frequency_cm-1": 52, "symmetry": "Ag", "relative_intensity": null, "raman_active": true, "kinetic_energy": "Ba 48%, W 26%, La 16%"}, {"frequency_cm-1": 59, "symmetry": "Au (∥ b)", "relative_intensity": 2, "raman_active": false, "kinetic_energy": "Ba 46%, La 30%"}, {"frequency_cm-1": 60, "symmetry": "Bu (⊥ b)", "relative_intensity": 1, "raman_active": false, "kinetic_energy": "Ba 43%, La 32%, W 18%"}, {"frequency_cm-1": 65, "symmetry": "Bg", "relative_intensity": null, "raman_active": true, "kinetic_energy": "Ba 36%, W 30%, La 21%"}, {"frequency_cm-1": 67, "symmetry": "Ag", "relative_intensity": null, "raman_active": true, "kinetic_energy": "La 43%, W 33%, Ba 18%"}, {"frequency_cm-1": 70, "symmetry": "Bg", "relative_intensity": null, "raman_active": true, "kinetic_energy": "Ba 44%, O 26%, W 24%"}, {"frequency_cm-1": 78, "symmetry": "Au (∥ b)", "relative_intensity": 1, "raman_active": false, "kinetic_energy": "La 42%, Ba 42%"}, {"frequency_cm-1": 78, "symmetry": "Bu (⊥ b)", "relative_intensity": 0, "raman_active": false, "kinetic_energy": "Ba 57%, La 33%"}, {"frequency_cm-1": 79, "symmetry": "Bg", "relative_intensity": null, "raman_active": true, "kinetic_energy": "Ba 47%, La 28%, W 15%"}, {"frequency_cm-1": 84, "symmetry": "Bu (⊥ b)", "relative_intensity": 5, "raman_active": false, "kinetic_energy": "O 46%, W 22%, Ba 21%"}, {"frequency_cm-1": 88, "symmetry": "Ag", "relative_intensity": null, "raman_active": true, "kinetic_energy": "Ba 54%, O 22%, W 16%"}, {"frequency_cm-1": 89, "symmetry": "Au (∥ b)", "relative_intensity": 0, "raman_active": false, "kinetic_energy": "La 35%, Ba 32%, W 26%"}, {"frequency_cm-1": 96, "symmetry": "Au (∥ b)", "relative_intensity": 0, "raman_active": false, "kinetic_energy": "Ba 56%, La 36%"}, {"frequency_cm-1": 97, "symmetry": "Ag", "relative_intensity": null, "raman_active": true, "kinetic_energy": "Ba 53%, La 19%"}, {"frequency_cm-1": 100, "symmetry": "Bg", "relative_intensity": null, "raman_active": true, "kinetic_energy": "Ba 54%, La 31%"}, {"frequency_cm-1": 101, "symmetry": "Ag", "relative_intensity": null, "raman_active": true, "kinetic_energy": "La 67%"}, {"frequency_cm-1": 103, "symmetry": "Bu (⊥ b)", "relative_intensity": 0, "raman_active": false, "kinetic_energy": "La 50%, Ba 39%"}, {"frequency_cm-1": 103, "symmetry": "Bu (⊥ b)", "relative_intensity": 3, "raman_active": false, "kinetic_energy": "La 72%"}, {"frequency_cm-1": 106, "symmetry": "Bg", "relative_intensity": null, "raman_active": true, "kinetic_energy": "La 42%, Ba 31%, W 15%"}, {"frequency_cm-1": 109, "symmetry": "Au (∥ b)", "relative_intensity": 0, "raman_active": false, "kinetic_energy": "La 43%, Ba 35%, W 15%"}, {"frequency_cm-1": 113, "symmetry": "Ag", "relative_intensity": null, "raman_active": true, "kinetic_energy": "La 76%"}, {"frequency_cm-1": 114, "symmetry": "Au (∥ b)", "relative_intensity": 1, "raman_active": false, "kinetic_energy": "La 69%"}, {"frequency_cm-1": 116, "symmetry": "Bg", "relative_intensity": null, "raman_active": true, "kinetic_energy": "La 83%"}, {"frequency_cm-1": 116, "symmetry": "Bu (⊥ b)", "relative_intensity": 7, "raman_active": false, "kinetic_energy": "La 70%"}, {"frequency_cm-1": 124, "symmetry": "Ag", "relative_intensity": null, "raman_active": true, "kinetic_energy": "La 53%, W 21%, Ba 19%"}, {"frequency_cm-1": 124, "symmetry": "Bu (⊥ b)", "relative_intensity": 8, "raman_active": false, "kinetic_energy": "O 42%, W 26%, Ba 20%"}, {"frequency_cm-1": 125, "symmetry": "Bg", "relative_intensity": null, "raman_active": true, "kinetic_energy": "O 50%, La 27%, W 20%"}, {"frequency_cm-1": 126, "symmetry": "Au (∥ b)", "relative_intensity": 25, "raman_active": false, "kinetic_energy": "La 51%, O 25%"}, {"frequency_cm-1": 128, "symmetry": "Ag", "relative_intensity": null, "raman_active": true, "kinetic_energy": "Ba 49%, La 33%"}, {"frequency_cm-1": 128, "symmetry": "Bg", "relative_intensity": null, "raman_active": true, "kinetic_energy": "La 51%, Ba 21%, W 18%"}, {"frequency_cm-1": 132, "symmetry": "Ag", "relative_intensity": null, "raman_active": true, "kinetic_energy": "La 76%, O 15%"}, {"frequency_cm-1": 133, "symmetry": "Bg", "relative_intensity": null, "raman_active": true, "kinetic_energy": "La 62%, O 22%"}, {"frequency_cm-1": 137, "symmetry": "Bu (⊥ b)", "relative_intensity": 19, "raman_active": false, "kinetic_energy": "La 50%, O 30%, W 17%"}, {"frequency_cm-1": 137, "symmetry": "Au (∥ b)", "relative_intensity": 7, "raman_active": false, "kinetic_energy": "La 33%, W 30%, O 28%"}, {"frequency_cm-1": 141, "symmetry": "Ag", "relative_intensity": null, "raman_active": true, "kinetic_energy": "La 46%, W 26%, O 24%"}, {"frequency_cm-1": 143, "symmetry": "Bg", "relative_intensity": null, "raman_active": true, "kinetic_energy": "La 55%, W 21%"}, {"frequency_cm-1": 147, "symmetry": "Bu (⊥ b)", "relative_intensity": 1, "raman_active": false, "kinetic_energy": "La 44%, O 31%"}, {"frequency_cm-1": 147, "symmetry": "Au (∥ b)", "relative_intensity": 0, "raman_active": false, "kinetic_energy": "W 47%, O 25%, La 18%", "motion": "shifts WO₆ groups"}, {"frequency_cm-1": 157, "symmetry": "Au (∥ b)", "relative_intensity": 1, "raman_active": false, "kinetic_energy": "La 64%, Ba 19%, O 15%"}, {"frequency_cm-1": 158, "symmetry": "Bu (⊥ b)", "relative_intensity": 15, "raman_active": false, "kinetic_energy": "O 33%, Ba 30%, La 23%"}, {"frequency_cm-1": 159, "symmetry": "Bg", "relative_intensity": null, "raman_active": true, "kinetic_energy": "O 56%, W 19%"}, {"frequency_cm-1": 162, "symmetry": "Ag", "relative_intensity": null, "raman_active": true, "kinetic_energy": "O 29%, W 29%, La 28%"}, {"frequency_cm-1": 165, "symmetry": "Bg", "relative_intensity": null, "raman_active": true, "kinetic_energy": "O 40%, La 34%, Ba 25%"}, {"frequency_cm-1": 172, "symmetry": "Bu (⊥ b)", "relative_intensity": 8, "raman_active": false, "kinetic_energy": "La 58%, O 35%"}, {"frequency_cm-1": 174, "symmetry": "Au (∥ b)", "relative_intensity": 0, "raman_active": false, "kinetic_energy": "La 79%"}, {"frequency_cm-1": 180, "symmetry": "Bu (⊥ b)", "relative_intensity": 18, "raman_active": false, "kinetic_energy": "O 56%, La 25%, W 16%"}, {"frequency_cm-1": 180, "symmetry": "Bg", "relative_intensity": null, "raman_active": true, "kinetic_energy": "La 47%, O 40%"}, {"frequency_cm-1": 181, "symmetry": "Ag", "relative_intensity": null, "raman_active": true, "kinetic_energy": "O 63%, La 23%", "motion": "turns WO₆ groups"}, {"frequency_cm-1": 185, "symmetry": "Au (∥ b)", "relative_intensity": 4, "raman_active": false, "kinetic_energy": "O 71%, La 21%", "motion": "turns WO₆ groups"}, {"frequency_cm-1": 195, "symmetry": "Bg", "relative_intensity": null, "raman_active": true, "kinetic_energy": "La 70%, W 18%"}, {"frequency_cm-1": 195, "symmetry": "Ag", "relative_intensity": null, "raman_active": true, "kinetic_energy": "O 80%, La 16%", "motion": "turns WO₆ groups"}, {"frequency_cm-1": 204, "symmetry": "Au (∥ b)", "relative_intensity": 1, "raman_active": false, "kinetic_energy": "O 89%", "motion": "turns WO₆ groups"}, {"frequency_cm-1": 205, "symmetry": "Ag", "relative_intensity": null, "raman_active": true, "kinetic_energy": "La 56%, O 38%"}, {"frequency_cm-1": 220, "symmetry": "Au (∥ b)", "relative_intensity": 1, "raman_active": false, "kinetic_energy": "O 87%", "motion": "turns WO₆ groups"}, {"frequency_cm-1": 226, "symmetry": "Ag", "relative_intensity": null, "raman_active": true, "kinetic_energy": "O 83%", "motion": "turns WO₆ groups"}, {"frequency_cm-1": 238, "symmetry": "Bg", "relative_intensity": null, "raman_active": true, "kinetic_energy": "O 90%", "motion": "turns WO₆ groups"}, {"frequency_cm-1": 241, "symmetry": "Bu (⊥ b)", "relative_intensity": 7, "raman_active": false, "kinetic_energy": "O 90%", "motion": "turns WO₆ groups"}, {"frequency_cm-1": 245, "symmetry": "Bg", "relative_intensity": null, "raman_active": true, "kinetic_energy": "O 96%", "motion": "bends WO₆ groups"}, {"frequency_cm-1": 246, "symmetry": "Ag", "relative_intensity": null, "raman_active": true, "kinetic_energy": "O 83%", "motion": "bends WO₆ groups"}, {"frequency_cm-1": 257, "symmetry": "Au (∥ b)", "relative_intensity": 4, "raman_active": false, "kinetic_energy": "O 94%", "motion": "bends WO₆ groups"}, {"frequency_cm-1": 259, "symmetry": "Bu (⊥ b)", "relative_intensity": 0, "raman_active": false, "kinetic_energy": "O 97%", "motion": "bends WO₆ groups"}, {"frequency_cm-1": 262, "symmetry": "Bg", "relative_intensity": null, "raman_active": true, "kinetic_energy": "O 97%", "motion": "bends WO₆ groups"}, {"frequency_cm-1": 264, "symmetry": "Ag", "relative_intensity": null, "raman_active": true, "kinetic_energy": "O 93%", "motion": "bends WO₆ groups"}, {"frequency_cm-1": 271, "symmetry": "Au (∥ b)", "relative_intensity": 12, "raman_active": false, "kinetic_energy": "O 90%", "motion": "bends WO₆ groups"}, {"frequency_cm-1": 272, "symmetry": "Ag", "relative_intensity": null, "raman_active": true, "kinetic_energy": "O 91%", "motion": "bends WO₆ groups"}, {"frequency_cm-1": 278, "symmetry": "Au (∥ b)", "relative_intensity": 59, "raman_active": false, "kinetic_energy": "O 79%, W 18%", "motion": "bends WO₆ groups"}, {"frequency_cm-1": 280, "symmetry": "Bu (⊥ b)", "relative_intensity": 0, "raman_active": false, "kinetic_energy": "O 91%", "motion": "bends WO₆ groups"}, {"frequency_cm-1": 282, "symmetry": "Bg", "relative_intensity": null, "raman_active": true, "kinetic_energy": "O 93%", "motion": "bends WO₆ groups"}, {"frequency_cm-1": 293, "symmetry": "Au (∥ b)", "relative_intensity": 29, "raman_active": false, "kinetic_energy": "O 88%", "motion": "bends WO₆ groups"}, {"frequency_cm-1": 296, "symmetry": "Ag", "relative_intensity": null, "raman_active": true, "kinetic_energy": "O 70%, W 26%", "motion": "bends WO₆ groups"}, {"frequency_cm-1": 301, "symmetry": "Bu (⊥ b)", "relative_intensity": 58, "raman_active": false, "kinetic_energy": "O 78%, W 16%", "motion": "bends WO₆ groups"}, {"frequency_cm-1": 306, "symmetry": "Bu (⊥ b)", "relative_intensity": 26, "raman_active": false, "kinetic_energy": "O 89%", "motion": "stretches La–O"}, {"frequency_cm-1": 310, "symmetry": "Bu (⊥ b)", "relative_intensity": 100, "raman_active": false, "kinetic_energy": "O 71%, W 27%", "motion": "bends WO₆ groups"}, {"frequency_cm-1": 314, "symmetry": "Ag", "relative_intensity": null, "raman_active": true, "kinetic_energy": "O 98%", "motion": "stretches La–O"}, {"frequency_cm-1": 315, "symmetry": "Bg", "relative_intensity": null, "raman_active": true, "kinetic_energy": "O 86%", "motion": "stretches La–O"}, {"frequency_cm-1": 318, "symmetry": "Au (∥ b)", "relative_intensity": 6, "raman_active": false, "kinetic_energy": "O 90%", "motion": "stretches La–O"}, {"frequency_cm-1": 324, "symmetry": "Bu (⊥ b)", "relative_intensity": 32, "raman_active": false, "kinetic_energy": "O 89%", "motion": "stretches La–O"}, {"frequency_cm-1": 330, "symmetry": "Bg", "relative_intensity": null, "raman_active": true, "kinetic_energy": "O 85%", "motion": "bends WO₆ groups"}, {"frequency_cm-1": 331, "symmetry": "Bg", "relative_intensity": null, "raman_active": true, "kinetic_energy": "O 71%, W 24%", "motion": "bends WO₆ groups"}, {"frequency_cm-1": 339, "symmetry": "Au (∥ b)", "relative_intensity": 5, "raman_active": false, "kinetic_energy": "O 87%", "motion": "stretches La–O"}, {"frequency_cm-1": 340, "symmetry": "Bu (⊥ b)", "relative_intensity": 3, "raman_active": false, "kinetic_energy": "O 73%, W 20%", "motion": "bends WO₆ groups"}, {"frequency_cm-1": 347, "symmetry": "Au (∥ b)", "relative_intensity": 6, "raman_active": false, "kinetic_energy": "O 90%", "motion": "bends WO₆ groups"}, {"frequency_cm-1": 352, "symmetry": "Ag", "relative_intensity": null, "raman_active": true, "kinetic_energy": "O 94%", "motion": "stretches La–O"}, {"frequency_cm-1": 362, "symmetry": "Bg", "relative_intensity": null, "raman_active": true, "kinetic_energy": "O 98%", "motion": "stretches La–O"}, {"frequency_cm-1": 369, "symmetry": "Ag", "relative_intensity": null, "raman_active": true, "kinetic_energy": "O 84%", "motion": "bends WO₆ groups"}, {"frequency_cm-1": 374, "symmetry": "Bu (⊥ b)", "relative_intensity": 6, "raman_active": false, "kinetic_energy": "O 95%", "motion": "stretches La–O"}, {"frequency_cm-1": 386, "symmetry": "Bu (⊥ b)", "relative_intensity": 1, "raman_active": false, "kinetic_energy": "O 97%", "motion": "bends WO₆ groups"}, {"frequency_cm-1": 402, "symmetry": "Au (∥ b)", "relative_intensity": 2, "raman_active": false, "kinetic_energy": "O 98%", "motion": "bends WO₆ groups"}, {"frequency_cm-1": 409, "symmetry": "Ag", "relative_intensity": null, "raman_active": true, "kinetic_energy": "O 100%", "motion": "bends WO₆ groups"}, {"frequency_cm-1": 412, "symmetry": "Au (∥ b)", "relative_intensity": 0, "raman_active": false, "kinetic_energy": "O 99%", "motion": "bends WO₆ groups"}, {"frequency_cm-1": 416, "symmetry": "Bg", "relative_intensity": null, "raman_active": true, "kinetic_energy": "O 96%", "motion": "bends WO₆ groups"}, {"frequency_cm-1": 419, "symmetry": "Ag", "relative_intensity": null, "raman_active": true, "kinetic_energy": "O 97%", "motion": "bends WO₆ groups"}, {"frequency_cm-1": 426, "symmetry": "Bu (⊥ b)", "relative_intensity": 1, "raman_active": false, "kinetic_energy": "O 99%", "motion": "bends WO₆ groups"}, {"frequency_cm-1": 427, "symmetry": "Bg", "relative_intensity": null, "raman_active": true, "kinetic_energy": "O 99%", "motion": "bends WO₆ groups"}, {"frequency_cm-1": 429, "symmetry": "Ag", "relative_intensity": null, "raman_active": true, "kinetic_energy": "O 93%", "motion": "bends WO₆ groups"}, {"frequency_cm-1": 430, "symmetry": "Au (∥ b)", "relative_intensity": 5, "raman_active": false, "kinetic_energy": "O 97%", "motion": "bends WO₆ groups"}, {"frequency_cm-1": 437, "symmetry": "Ag", "relative_intensity": null, "raman_active": true, "kinetic_energy": "O 99%", "motion": "bends WO₆ groups"}, {"frequency_cm-1": 439, "symmetry": "Bg", "relative_intensity": null, "raman_active": true, "kinetic_energy": "O 97%", "motion": "bends WO₆ groups"}, {"frequency_cm-1": 452, "symmetry": "Bu (⊥ b)", "relative_intensity": 2, "raman_active": false, "kinetic_energy": "O 99%", "motion": "bends WO₆ groups"}, {"frequency_cm-1": 461, "symmetry": "Au (∥ b)", "relative_intensity": 0, "raman_active": false, "kinetic_energy": "O 99%", "motion": "bends WO₆ groups"}, {"frequency_cm-1": 464, "symmetry": "Au (∥ b)", "relative_intensity": 2, "raman_active": false, "kinetic_energy": "O 98%", "motion": "stretches La–O"}, {"frequency_cm-1": 478, "symmetry": "Bg", "relative_intensity": null, "raman_active": true, "kinetic_energy": "O 98%", "motion": "bends WO₆ groups"}, {"frequency_cm-1": 488, "symmetry": "Ag", "relative_intensity": null, "raman_active": true, "kinetic_energy": "O 99%", "motion": "stretches La–O"}, {"frequency_cm-1": 495, "symmetry": "Bg", "relative_intensity": null, "raman_active": true, "kinetic_energy": "O 97%", "motion": "stretches La–O"}, {"frequency_cm-1": 506, "symmetry": "Bu (⊥ b)", "relative_intensity": 7, "raman_active": false, "kinetic_energy": "O 97%", "motion": "stretches La–O"}, {"frequency_cm-1": 523, "symmetry": "Bu (⊥ b)", "relative_intensity": 30, "raman_active": false, "kinetic_energy": "O 99%", "motion": "stretches W–O antisymmetrically"}, {"frequency_cm-1": 528, "symmetry": "Bg", "relative_intensity": null, "raman_active": true, "kinetic_energy": "O 98%", "motion": "stretches W–O antisymmetrically"}, {"frequency_cm-1": 529, "symmetry": "Au (∥ b)", "relative_intensity": 11, "raman_active": false, "kinetic_energy": "O 100%", "motion": "stretches W–O antisymmetrically"}, {"frequency_cm-1": 529, "symmetry": "Bu (⊥ b)", "relative_intensity": 6, "raman_active": false, "kinetic_energy": "O 99%", "motion": "stretches W–O antisymmetrically"}, {"frequency_cm-1": 529, "symmetry": "Ag", "relative_intensity": null, "raman_active": true, "kinetic_energy": "O 97%", "motion": "stretches W–O antisymmetrically"}, {"frequency_cm-1": 532, "symmetry": "Bg", "relative_intensity": null, "raman_active": true, "kinetic_energy": "O 98%", "motion": "stretches W–O antisymmetrically"}, {"frequency_cm-1": 537, "symmetry": "Ag", "relative_intensity": null, "raman_active": true, "kinetic_energy": "O 98%", "motion": "stretches W–O antisymmetrically"}, {"frequency_cm-1": 541, "symmetry": "Au (∥ b)", "relative_intensity": 41, "raman_active": false, "kinetic_energy": "O 96%", "motion": "stretches W–O antisymmetrically"}, {"frequency_cm-1": 544, "symmetry": "Ag", "relative_intensity": null, "raman_active": true, "kinetic_energy": "O 98%", "motion": "stretches W–O antisymmetrically"}, {"frequency_cm-1": 548, "symmetry": "Bu (⊥ b)", "relative_intensity": 39, "raman_active": false, "kinetic_energy": "O 97%", "motion": "stretches W–O antisymmetrically"}, {"frequency_cm-1": 550, "symmetry": "Bg", "relative_intensity": null, "raman_active": true, "kinetic_energy": "O 96%", "motion": "stretches W–O antisymmetrically"}, {"frequency_cm-1": 562, "symmetry": "Au (∥ b)", "relative_intensity": 5, "raman_active": false, "kinetic_energy": "O 96%", "motion": "stretches W–O antisymmetrically"}, {"frequency_cm-1": 584, "symmetry": "Ag", "relative_intensity": null, "raman_active": true, "kinetic_energy": "O 94%", "motion": "stretches W–O antisymmetrically"}, {"frequency_cm-1": 586, "symmetry": "Au (∥ b)", "relative_intensity": 0, "raman_active": false, "kinetic_energy": "O 93%", "motion": "stretches W–O antisymmetrically"}, {"frequency_cm-1": 589, "symmetry": "Bu (⊥ b)", "relative_intensity": 32, "raman_active": false, "kinetic_energy": "O 95%", "motion": "stretches W–O antisymmetrically"}, {"frequency_cm-1": 601, "symmetry": "Ag", "relative_intensity": null, "raman_active": true, "kinetic_energy": "O 94%", "motion": "stretches W–O antisymmetrically"}, {"frequency_cm-1": 618, "symmetry": "Bg", "relative_intensity": null, "raman_active": true, "kinetic_energy": "O 96%", "motion": "stretches W–O antisymmetrically"}, {"frequency_cm-1": 661, "symmetry": "Au (∥ b)", "relative_intensity": 0, "raman_active": false, "kinetic_energy": "O 92%", "motion": "stretches W–O antisymmetrically"}, {"frequency_cm-1": 662, "symmetry": "Bu (⊥ b)", "relative_intensity": 10, "raman_active": false, "kinetic_energy": "O 98%", "motion": "stretches W–O antisymmetrically"}, {"frequency_cm-1": 685, "symmetry": "Bg", "relative_intensity": null, "raman_active": true, "kinetic_energy": "O 93%", "motion": "stretches W–O antisymmetrically"}, {"frequency_cm-1": 783, "symmetry": "Bu (⊥ b)", "relative_intensity": 2, "raman_active": false, "kinetic_energy": "O 100%", "motion": "stretches W–O symmetrically"}, {"frequency_cm-1": 786, "symmetry": "Bg", "relative_intensity": null, "raman_active": true, "kinetic_energy": "O 99%", "motion": "stretches W–O symmetrically"}, {"frequency_cm-1": 788, "symmetry": "Ag", "relative_intensity": null, "raman_active": true, "kinetic_energy": "O 100%", "motion": "stretches W–O symmetrically"}, {"frequency_cm-1": 791, "symmetry": "Au (∥ b)", "relative_intensity": 0, "raman_active": false, "kinetic_energy": "O 100%", "motion": "stretches W–O symmetrically"}]}, "ground_state": {"method": "r²SCAN", "program": "dft", "energy_above_hull_meV_per_atom": 0, "magnetic_order": "none"}, "notes_on_the_results": {"notes": ["The Born charges, as means over directions and each element's atoms, are 2.90 for Ba, 4.34 for La, 7.04 for W and −2.66 for O. A line's dipole needn't follow from the mean Born charges, since their principal values run from 3.50 to 5.20 for La and from −4.53 to −1.47 for O."]}, "run_times": {"this_property": ["r²SCAN DFPT Γ-point phonons, permittivity and Born charges with their ground state (44 atoms, 18 k-points, further k-points of its own for the field's response): 4.5 min on 16 vCPUs (Intel Xeon)."]}}